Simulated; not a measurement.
{"material": "amorphous SiO₂/largely crystalline HfO₂ with an oxide layer of 75% P and 25% Dy", "family": "dipole layers between amorphous silica and largely crystalline hafnia", "design": {"dopant": "Dy", "codopant": "P", "share": 75}, "added_cations_1e14_per_cm2": {"Dy": 1.81, "P": 5.44}, "method": "Learned potentials made this structure. NEP89 quenched the two films, and PET-MAD relaxed them, and then, with every mass set to 25 u, melted the middle of the stack at 5000 K, held it at 3200 K for 4.5 ps, cooled it to 1400 K in 9 ps and then to 100 K, and relaxed it. r²SCAN in our DFT code at 500 eV (PAW, Γ point, dipole correction) then relaxed it for up to 12 steps, towards 0.12 eV/Å. Atoms tagged 0 stayed where the potentials put them, and those tagged 2 moved as one body. The undoped stacks' and crystalline oxides' values were calculated beforehand in our DFT code, with the same PAW files. A threshold shift is the vacuum step of a blank, which is the same stack with a layer of HfO₂, less this stack's. The learned potential is poor for open 4f shells, so it melted Y in place of Dy, and only the DFT relaxation tells the two apart. There Dy is trivalent, with its 4f electrons held in the core, so their levels are left out of the gap. In trials with P alone, no chain of bonds joined the silica to the hafnia in 3 of 16 cells. The shift of such a cell is that of two separate faces with the oxide between them, and not of a bonded gate stack.", "check_against_measurements": "This method missed its check: for six elements, differences between mean shifts were 0.32 V off, where 0.25 was allowed and predicting no change gives 0.44. That supports a large change's direction, and not its size. The other quantities are unchecked. Measured with Dy alone, in other stacks: about −0.25 V from a 1 nm cap, of which an unknown share reached the interface (Van Elshocht et al., Journal of Vacuum Science and Technology B 27, 209, 2009). No measured shift was compared for P.", "limits": "There is no silicon channel, gate metal or fixed charge, and the layer was put at the interface by hand. The potentials have no explicit long-range electrostatics. PET-MAD's energies favour large dipoles more than r²SCAN's do, so it probably exaggerates differences between layers. The slab's free faces can set its gap. The melt's height is fixed by an assumed volume for each oxide, which the added thickness mostly repeats.", "note": "This is one small glass. Its step scatters from glass to glass by 0.6 to 1.2 V, depending on the layer, so only the mean of many is a prediction. A state's shares are as our DFT code divides it among the atoms, and another division would give other shares.", "caution": "Some of these results are doubtful; see the notes after them.", "zero_of_the_shifts": "The blank only adds HfO₂ to HfO₂, which should shift nothing, yet its vacuum step lies 0.26 ± 0.05 V from that of the stack with no layer, for an unknown cause. So the zero of these shifts is unsure by about that much, and those from the blank were mostly more negative than the measured ones.", "threshold_shift_of_all_cells_V": {"mean": -0.463, "standard_error": 0.103, "cells": 126, "mean_from_the_stack_with_no_layer": -0.189}, "r2SCAN": {"vacuum_step_hafnia_less_silica_eV": -2.051, "slab_gap_eV": 3.762, "highest_filled_state_shares": {"Si": 0.01, "O": 0.94, "Hf": 0.0, "P": 0.05, "Dy": 0.0}, "lowest_empty_state_shares": {"Si": 0.0, "O": 0.39, "Hf": 0.61, "P": 0.0, "Dy": 0.0}, "threshold_shift_V": 0.185, "largest_force_left_eV_per_angstrom": 0.117, "dopants": {"Dy": {"effective_coordination_number": 5.12, "oxygen_bond_angstrom": 2.268, "share_of_its_oxygens_on_Si": 0.18, "share_of_its_oxygens_on_Hf": 0.45}, "P": {"effective_coordination_number": 3.94, "oxygen_bond_angstrom": 1.535, "share_of_its_oxygens_on_Si": 0.17, "share_of_its_oxygens_on_Hf": 0.62}}, "Si_O_Si_bridges": 45, "oxygens_on_one_Si": 6, "O_O_bonds": 0}, "structure_from_the_learned_potentials": {"cell_angstrom": [10.5, 10.5, 30.0], "elements": "Si O O O O Si O Si O O O O O O O O Si O O O O Si Si O Si Si Si Si O O O O O O O O O Si O O O Si Si O O O Si O Si Si Si Si O O Si O O O O O O O Si Si O O Si Si O Si O O O O O O O Hf O O O O O O Hf Hf Hf Hf Hf Hf Hf O O Hf Hf Hf Hf Hf Hf Hf Hf Hf Hf O O O O O Hf O O O Hf O O Hf O O O O O O O O O O O O O Hf O O Hf O O O O O Hf O O O O O O O O P P O O O O O O O O P O O O Dy O O Dy P O P P O", "tags": "00000110011001011111111110001000100000011011111001110100100101001111111022111212111212111222212111111221221221112122111222122212221122221112211211111111111111111111111111", "positions_angstrom": [[9.438, 1.567, 7.276], [3.667, 6.087, 7.436], [10.252, 8.343, 5.656], [7.912, 2.169, 7.429], [0.241, 3.894, 8.558], [0.854, 6.719, 11.251], [6.144, 8.153, 11.736], [0.986, 3.529, 7.184], [6.335, 0.138, 7.191], [7.856, 4.058, 12.901], [6.551, 0.154, 10.973], [3.45, 8.221, 8.959], [4.907, 9.695, 5.299], [1.657, 2.13, 10.458], [9.073, 8.654, 8.155], [3.178, 3.95, 11.606], [3.26, 5.485, 12.059], [8.476, 1.684, 12.418], [2.44, 6.478, 11.059], [7.106, 5.686, 11.063], [2.59, 8.257, 13.918], [7.307, 9.255, 11.414], [9.479, 0.431, 12.459], [0.191, 5.282, 10.907], [9.875, 4.805, 9.585], [6.342, 1.71, 7.546], [2.511, 9.424, 8.369], [1.383, 8.343, 5.859], [2.573, 5.701, 13.549], [2.467, 2.821, 7.307], [5.47, 8.047, 7.239], [5.261, 2.635, 6.73], [0.959, 3.123, 14.876], [9.355, 0.16, 6.496], [1.267, 4.969, 6.51], [10.402, 2.577, 6.42], [9.43, 6.233, 8.896], [3.481, 10.419, 5.711], [10.253, 1.352, 8.67], [1.765, 10.272, 9.48], [5.364, 6.662, 9.508], [2.72, 5.62, 6.189], [5.766, 1.564, 10.63], [8.666, 3.894, 10.174], [5.798, 1.771, 9.045], [8.444, 9.65, 12.541], [2.867, 2.361, 11.537], [7.583, 8.795, 5.911], [6.082, 9.27, 6.376], [7.731, 2.568, 13.541], [5.841, 6.688, 11.073], [9.334, 7.766, 9.447], [2.229, 6.995, 5.426], [10.266, 0.322, 11.052], [9.071, 9.065, 6.567], [2.196, 9.582, 5.141], [2.347, 1.862, 12.966], [1.453, 8.596, 7.465], [3.56, 4.339, 5.523], [8.131, 8.357, 10.336], [3.37, 10.364, 7.351], [0.214, 7.882, 10.326], [4.518, 7.212, 8.248], [3.714, 2.834, 6.21], [0.051, 0.732, 13.633], [9.117, 8.991, 16.945], [1.264, 1.724, 14.171], [7.512, 4.144, 11.307], [4.219, 1.54, 11.135], [0.717, 0.928, 9.905], [6.4, 2.964, 11.168], [3.457, 1.497, 5.28], [0.341, 9.806, 22.833], [3.845, 2.032, 23.041], [9.58, 6.174, 16.921], [1.661, 6.53, 17.835], [0.533, 8.569, 19.047], [7.344, 0.56, 24.422], [5.608, 0.501, 20.872], [7.34, 9.806, 22.835], [1.854, 1.13, 17.666], [5.184, 2.692, 17.442], [9.094, 5.018, 19.185], [5.592, 6.966, 24.853], [7.665, 5.018, 20.832], [3.843, 0.558, 24.42], [9.076, 2.73, 19.144], [7.326, 9.999, 20.496], [2.353, 7.64, 19.345], [2.092, 8.397, 23.317], [9.093, 3.15, 23.337], [9.091, 4.524, 24.806], [2.094, 1.71, 24.857], [0.298, 7.801, 16.999], [5.593, 8.396, 23.317], [0.35, 9.834, 20.631], [1.805, 2.029, 19.495], [5.7, 2.256, 19.63], [7.757, 5.636, 17.634], [3.704, 4.824, 20.838], [3.705, 10.281, 20.71], [7.342, 5.816, 24.432], [3.842, 5.817, 24.431], [0.619, 3.629, 19.133], [9.092, 6.965, 24.852], [5.591, 9.771, 24.784], [6.919, 6.646, 19.504], [2.09, 4.524, 24.806], [5.594, 3.148, 23.338], [3.568, 9.181, 19.132], [7.645, 1.341, 19.786], [5.424, 3.376, 21.227], [0.342, 5.816, 24.43], [3.914, 0.088, 16.617], [3.84, 4.556, 22.852], [0.343, 0.56, 24.42], [9.724, 3.13, 17.104], [5.65, 5.908, 21.377], [10.347, 1.116, 19.644], [0.341, 4.558, 22.851], [5.592, 4.525, 24.806], [7.343, 4.558, 22.851], [2.002, 5.984, 20.618], [0.343, 2.035, 23.042], [9.095, 9.769, 24.785], [2.091, 6.966, 24.851], [1.905, 0.675, 20.989], [3.843, 7.28, 23.035], [0.341, 7.279, 23.034], [9.093, 8.395, 23.317], [9.207, 6.105, 21.371], [9.131, 3.416, 21.149], [2.094, 3.149, 23.337], [9.093, 1.708, 24.859], [7.342, 7.279, 23.034], [7.344, 2.034, 23.043], [9.036, 9.133, 21.122], [8.796, 2.499, 14.827], [0.215, 4.957, 20.726], [5.595, 1.709, 24.859], [2.094, 9.771, 24.786], [2.068, 8.654, 21.196], [7.123, 3.769, 19.171], [3.838, 9.805, 22.832], [3.789, 1.506, 19.557], [7.68, 4.221, 16.185], [6.842, 9.762, 16.167], [7.596, 8.896, 17.142], [5.644, 6.999, 20.284], [0.604, 7.067, 12.832], [5.517, 5.221, 17.331], [4.77, 5.988, 12.055], [6.35, 2.023, 14.117], [3.232, 4.178, 16.701], [1.696, 9.308, 16.69], [7.157, 7.437, 16.974], [7.694, 1.822, 17.024], [1.776, 7.047, 13.923], [2.196, 3.448, 21.163], [4.311, 6.702, 19.602], [7.264, 9.329, 18.617], [1.026, 4.614, 16.45], [4.076, 4.044, 19.04], [2.051, 0.755, 15.215], [5.73, 1.077, 15.934], [4.511, 4.114, 17.504], [5.733, 8.396, 20.947], [2.405, 0.159, 16.587], [8.447, 2.901, 16.262], [1.047, 6.68, 15.247]]}, "structure_after_r2SCAN": {"cell_angstrom": [10.5, 10.5, 30.0], "elements": "Si O O O O Si O Si O O O O O O O O Si O O O O Si Si O Si Si Si Si O O O O O O O O O Si O O O Si Si O O O Si O Si Si Si Si O O Si O O O O O O O Si Si O O Si Si O Si O O O O O O O Hf O O O O O O Hf Hf Hf Hf Hf Hf Hf O O Hf Hf Hf Hf Hf Hf Hf Hf Hf Hf O O O O O Hf O O O Hf O O Hf O O O O O O O O O O O O O Hf O O Hf O O O O O Hf O O O O O O O O P P O O O O O O O O P O O O Dy O O Dy P O P P O", "tags": "00000110011001011111111110001000100000011011111001110100100101001111111022111212111212111222212111111221221221112122111222122212221122221112211211111111111111111111111111", "positions_angstrom": [[9.438, 1.567, 7.276], [3.667, 6.087, 7.436], [10.252, 8.343, 5.656], [7.912, 2.169, 7.429], [0.241, 3.894, 8.558], [0.832, 6.678, 11.267], [6.123, 8.094, 11.74], [0.986, 3.529, 7.184], [6.335, 0.138, 7.191], [7.879, 3.96, 12.936], [6.533, 0.102, 10.961], [3.45, 8.221, 8.959], [4.907, 9.695, 5.299], [1.607, 2.079, 10.504], [9.073, 8.654, 8.155], [3.167, 3.853, 11.603], [3.241, 5.394, 12.026], [8.515, 1.617, 12.388], [2.409, 6.396, 11.046], [7.092, 5.626, 11.116], [2.612, 8.098, 14.037], [7.277, 9.199, 11.401], [9.474, 0.328, 12.415], [0.137, 5.256, 10.931], [9.853, 4.792, 9.584], [6.342, 1.71, 7.546], [2.511, 9.424, 8.369], [1.383, 8.343, 5.859], [2.564, 5.573, 13.522], [2.467, 2.821, 7.307], [5.47, 8.047, 7.239], [5.261, 2.635, 6.73], [1.039, 2.924, 14.857], [9.355, 0.16, 6.496], [1.267, 4.969, 6.51], [10.402, 2.577, 6.42], [9.43, 6.233, 8.896], [3.481, 10.419, 5.711], [10.253, 1.352, 8.67], [1.763, 10.256, 9.484], [5.37, 6.633, 9.499], [2.72, 5.62, 6.189], [5.765, 1.522, 10.625], [8.648, 3.868, 10.177], [5.818, 1.772, 9.05], [8.408, 9.578, 12.538], [2.859, 2.265, 11.535], [7.583, 8.795, 5.911], [6.082, 9.27, 6.376], [7.798, 2.457, 13.561], [5.828, 6.63, 11.068], [9.332, 7.759, 9.447], [2.229, 6.995, 5.426], [10.209, 0.222, 10.987], [9.071, 9.065, 6.567], [2.196, 9.582, 5.141], [2.403, 1.688, 12.96], [1.453, 8.596, 7.465], [3.56, 4.339, 5.523], [8.1, 8.314, 10.32], [3.37, 10.364, 7.351], [0.194, 7.859, 10.362], [4.518, 7.212, 8.248], [3.714, 2.834, 6.21], [0.076, 0.578, 13.566], [9.205, 8.658, 17.03], [1.303, 1.522, 14.141], [7.513, 4.084, 11.341], [4.209, 1.474, 11.09], [0.691, 0.886, 9.901], [6.397, 2.904, 11.21], [3.457, 1.497, 5.28], [0.481, 9.353, 22.901], [3.985, 1.579, 23.109], [9.726, 5.852, 17.044], [1.833, 6.218, 17.809], [0.684, 8.168, 19.108], [7.484, 0.107, 24.49], [5.741, 0.073, 20.954], [7.48, 9.352, 22.903], [1.99, 0.859, 17.667], [5.32, 2.291, 17.494], [9.221, 4.592, 19.26], [5.732, 6.513, 24.921], [7.794, 4.56, 20.9], [3.983, 0.105, 24.488], [9.214, 2.3, 19.169], [7.463, 9.582, 20.583], [2.5, 7.213, 19.394], [2.232, 7.944, 23.386], [9.233, 2.697, 23.405], [9.23, 4.071, 24.875], [2.233, 1.257, 24.925], [0.414, 7.511, 17.054], [5.732, 7.943, 23.385], [0.489, 9.411, 20.692], [1.939, 1.606, 19.55], [5.829, 1.815, 19.7], [7.901, 5.29, 17.716], [3.83, 4.386, 20.908], [3.839, 9.845, 20.77], [7.481, 5.363, 24.5], [3.982, 5.364, 24.499], [0.738, 3.199, 19.217], [9.231, 6.512, 24.921], [5.731, 9.318, 24.852], [7.051, 6.221, 19.586], [2.23, 4.071, 24.874], [5.733, 2.695, 23.406], [3.716, 8.754, 19.185], [7.783, 0.902, 19.829], [5.567, 2.934, 21.296], [0.482, 5.363, 24.498], [3.963, -0.179, 16.475], [3.98, 4.103, 22.92], [0.483, 0.107, 24.489], [9.871, 2.813, 17.123], [5.79, 5.474, 21.466], [10.491, 0.678, 19.679], [0.481, 4.105, 22.919], [5.732, 4.072, 24.874], [7.482, 4.105, 22.919], [2.125, 5.539, 20.641], [0.482, 1.582, 23.11], [9.235, 9.316, 24.854], [2.231, 6.513, 24.919], [2.043, 0.241, 21.046], [3.982, 6.827, 23.104], [0.481, 6.826, 23.102], [9.232, 7.942, 23.386], [9.327, 5.662, 21.448], [9.266, 2.965, 21.208], [2.234, 2.696, 23.405], [9.233, 1.255, 24.927], [7.482, 6.826, 23.103], [7.484, 1.581, 23.111], [9.178, 8.716, 21.191], [8.911, 2.317, 14.809], [0.332, 4.517, 20.798], [5.735, 1.256, 24.928], [2.233, 9.318, 24.854], [2.211, 8.215, 21.26], [7.268, 3.321, 19.252], [3.977, 9.352, 22.901], [3.925, 1.059, 19.617], [7.801, 3.908, 16.269], [6.917, 9.425, 16.299], [7.686, 8.532, 17.233], [5.78, 6.558, 20.369], [0.628, 7.012, 12.861], [5.637, 4.824, 17.436], [4.741, 5.92, 12.023], [6.459, 1.846, 14.176], [3.351, 3.794, 16.797], [1.744, 9.057, 16.712], [7.269, 7.071, 17.039], [7.871, 1.476, 17.0], [1.786, 6.901, 13.957], [2.344, 3.007, 21.238], [4.447, 6.268, 19.692], [7.366, 8.896, 18.724], [1.153, 4.338, 16.465], [4.217, 3.601, 19.122], [1.982, 0.497, 15.208], [5.863, 0.753, 15.925], [4.641, 3.712, 17.579], [5.862, 7.953, 21.032], [2.457, -0.1, 16.539], [8.592, 2.602, 16.276], [1.051, 6.452, 15.257]]}, "notes_on_the_results": {"known_limit": "Where our DFT code holds a lanthanide's 4f shell in the core, it uses pslibrary's PAW files with an added f projector. That projector was set by agreement with VASP, so a repeat in VASP isn't wholly independent. "}, "run_times": ["melt and quench of 2 cells with the learned potential PET-MAD, 64 runs (170 atoms): 3,767 to 6,128 s each on 4 vCPUs (AMD EPYC).", "r²SCAN relaxation in our DFT code, 128 runs (170 atoms): 126 to 942 s each on 16 vCPUs (AMD EPYC, Intel Xeon).", "HSE06 single point in our DFT code, 4 runs (170 atoms): 458 to 932 s each on 16 vCPUs (AMD EPYC, Intel Xeon)."]}